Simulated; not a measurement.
{"formula": "La2Ir2Ge2C", "space_group": "C2/m", "property": "Mössbauer parameters", "of": {"nucleus": "193Ir"}, "method": {"name": "r²SCAN", "program": "dft", "known_error": "These runs use's own PAW data, which differ from the ground state's."}, "notes": ["Spin–orbit coupling is left out, which can move the gradients at and beside Ir. In our tests it moved some heavy elements' by next to nothing, and Bi's in Bi₂Se₃ by over half."], "structure": {"cell": {"a": 11.458, "b": 4.184, "c": 7.274, "beta": 127.48}, "sites": [["La", "4i", 0.4372, 0, 0.6954], ["Ir", "4i", 0.1868, 0, 0.0695], ["Ge", "4i", 0.1736, 0, 0.7135], ["C", "2a", 0, 0, 0]], "relaxed_in": "r²SCAN", "starting_structure": "a calculated one from the Alexandria database"}, "values": {"sites": {"Ir": {"isomer_shift_mm_per_s": 0.4, "quadrupole_splitting_mm_per_s": -0.93, "Vzz_1e21_V_per_m2": -5.59, "asymmetry": 0.68, "Vzz_axis": "at 36° to its shortest bond (to C)"}}}, "ground_state": {"method": "r²SCAN", "program": "dft", "energy_above_hull_meV_per_atom": 5, "magnetic_order": "none"}, "notes_on_the_results": {"notes": ["The parameters are for atoms at rest. Velocities are for the γ ray of 73 keV. The splitting has the sign of eQVzz, for the ground level's tabulated quadrupole moment Q of +751 mb (Stone, IAEA, INDC(NDS)-0833, 2021).", "By Löwdin's projections in the DFT code, Ir's d orbitals hold 7.85 electrons, and dxy + dx²−y² − (dxz + dyz)/2 − dz² is +0.12, with z along the axis of Vzz. These counts move charge from anions to cations, so they compare only between sites with like neighbours, and to about 0.03 electron. A positive imbalance makes Vzz more positive, but uneven p orbitals, which aren't counted, often outweigh it.", "The isomer shift is against Ir metal, from the density at the nucleus by a straight line that is fitted to the measured shifts of 7 sites. So few sites make the known error itself unsure, and five of them are complex ions, which we calculated in salts of our own choice."]}, "run_times": {"this_property": ["r²SCAN single point with electric field gradients (7 atoms, 2,880 k-points): 29 s on 16 vCPUs (Intel Xeon).", "r²SCAN single point with electric field gradients on a coarser k-mesh as a check (7 atoms, 1,536 k-points): 66 s on 4 vCPUs (Intel Xeon).", "r²SCAN single point (7 atoms, 672 k-points): 14 s on 16 vCPUs (AMD EPYC).", "Together these used 16 vCPU-minutes."]}}